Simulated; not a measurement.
{"formula": "Nb3GaC", "space_group": "Cmcm", "property": "phonon-limited electrical resistivity", "method": {"name": "Harmonic phonons and their coupling to the electrons by linear response in r²SCAN, without spin–orbit coupling, and then the Boltzmann equation, whose result our own script scales to the converged plasma energy", "program": "dft", "known_error": "In our tests it gave 0.35 to 1.6 times the measured resistivities of 37 compounds, and typically 0.85 times."}, "notes": ["The mesh of phonons stands for a supercell 13 Å wide. The electrons' smearing of 0.4 eV, with which the phonons were calculated, can hide a weak charge-density wave. For the sums over the Fermi surface, the phonons and their coupling were interpolated onto a much denser mesh.", "The resistivity that is given without an axis is the inverse of the conductivity's mean over directions, the mean free path is a mean too, and the plasma energy a root mean square.", "In our tests on 20 superconductors, λ in r²SCAN was typically 1.5 times the value inferred from experiment."], "caution": "Some of these results are doubtful; see the notes after them.", "values": {"resistivity_300K_microohm_cm": 49, "resistivity_by_axis_300K_microohm_cm": {"a": 38, "b": 85, "c": 44}, "resistivity_rise_300K_percent_per_K": 0.39, "resistivity_77K_microohm_cm": 6.2, "resistivity_of_8nm_wire_along_best_of_three_axes_300K_microohm_cm": 51, "current_weighted_mean_free_path_300K_nm": 4.2, "drude_lifetime_300K_fs": 9.0, "electronic_thermal_conductivity_by_wiedemann_franz_300K_W_per_m_K": 15, "plasma_energy_eV": 3.3, "plasma_energy_by_axis_eV": {"a": 3.6, "b": 2.6, "c": 3.7}, "root_mean_square_fermi_speed_1e6_m_per_s": 0.37, "states_of_both_spins_at_fermi_level_per_eV_per_atom": 0.46, "electron_phonon_coupling_lambda": 0.51, "transport_electron_phonon_coupling": 0.52, "phonon_energy_below_which_half_of_the_transport_coupling_lies_meV": 21, "phonon_energy_below_which_half_of_the_resistivity_at_77K_lies_meV": 18}, "structure": {"cell": {"a": 3.293, "b": 10.716, "c": 8.425}, "sites": [["Nb", "4c", 0, 0.0502, 0.25], ["Nb", "8f", 0, 0.3684, 0.0515], ["Ga", "4c", 0, 0.7444, 0.25], ["C", "4a", 0, 0, 0]], "relaxed_in": "r²SCAN", "starting_structure": "a calculated one from the Open Quantum Materials Database"}, "ground_state": {"method": "r²SCAN", "program": "dft", "energy_above_hull_meV_per_atom": 0, "magnetic_order": "none"}, "notes_on_the_results": {"notes": ["In μΩ cm, the resistivity is 1207 times the transport coupling, λ_tr, over the square of the plasma energy in eV, times 0.91 for how fully 300 K excites the phonons, and times 0.96 for the rest: the current favours the states that scatter least, and the bands change within kT of the Fermi level. The rise with temperature and the value at 77 K are by Ziman's formula, which at 77 K lay 10 to 80% above the full Boltzmann equation in our tests.", "The wire is a square one along a, the best of three directions at right angles, whose walls scatter every electron diffusely. Wires in other directions may differ: in our two tests on cubic metals, they gave up to 7% more in NiAl, and about twice as much in ReO₃.", "The mean free path isn't scaled to the converged plasma energy, and its convergence with the mesh for the Fermi surface wasn't checked. With an eighth of the points on the mesh for the Fermi surface, the resistivity comes out within 1%, and the wire's differs by under 1%. The full mesh's density of states is within 3% of the converged one. The phonons' own mesh wasn't refined. At q = (0, 0, 0.5), q = (0, 1, 0.5) and q = (0.5, 0.5, 0) in the reciprocal axes of the cell that is given, where a distortion would double the primitive cell, the phonons are merely interpolated, so an instability there could be missed."]}, "run_times": {"this_property": ["r²SCAN single point (10 atoms, 80 k-points): 6 s on 4 vCPUs (Intel Xeon 6975P-C).", "r²SCAN single point (10 atoms, 600 k-points): 12 s on 16 vCPUs (AMD EPYC).", "r²SCAN relaxation (10 atoms, 288 k-points, 2 steps): 14 s on 4 vCPUs (Intel Xeon Platinum 8488C).", "r²SCAN DFPT electron–phonon coupling with its ground state, Boltzmann resistivity and Eliashberg equations (10 atoms, 324 k-points, 12-point q-mesh, 6,144-point fine k- and q-mesh): 93 min on 60 vCPUs (Intel Xeon).", "Together these used 93 vCPU-hours."]}}